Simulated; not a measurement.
{"formula": "WTeSe", "space_group": "P-3m1", "property": "refractive index and optical absorption", "method": {"name": "r²SCAN+rVV10 by independent particles, moved to HSE06's gap, without excitons, local fields, phonons or spin–orbit coupling", "program": "dft", "known_error": "In our tests on 54 crystals with direct gaps over 1.2 eV, it missed the refractive index measured below the gap by 3% on average, while Abbe numbers were about a quarter too high, and absorption near the edge was often only half the measured."}, "notes": ["Local fields would lower the index and the absorption most for light polarised perpendicular to its layers. In our tests on four layered semiconductors, that index less the one within the layers was 0.2 to 0.6 too high, so a large birefringence may be half the real one, and a small one many times too small or of the wrong sign. If p, d or f levels of W and Te form a band edge, spin–orbit coupling mixes them, which can brighten a weak or forbidden transition, though not one that parity forbids, and can shrink the spread between polarisations.", "The remaining notes are on the crystal's structure and ground state.", "Without spin–orbit coupling, a narrow gap in r²SCAN+rVV10 of a compound of Sb, Te, Hg or Tl can be too wide as well as too narrow.", "With spin–orbit coupling a gap in r²SCAN+rVV10 is usually too narrow, so it needn't be nearer the real one than the gap without."], "caution": "Some of these results are doubtful; see the notes after them.", "values": {"refractive_index_at_long_wavelengths": 3.69, "electronic_permittivity": 13.6, "refractive_index_at_589_nm": 4.34, "refractive_index_at_589_nm_by_polarisation": {"across c": 4.7, "along c": 3.6}, "birefringence_at_long_wavelengths": 0.744, "birefringence_at_589_nm": 1.105, "abbe_number": null, "onset_of_direct_absorption_at_1_per_μm_eV": 1.54, "onset_above_band_gap_eV": 0.7, "onset_of_direct_absorption_at_10_per_μm_eV": 1.76, "direct_absorption_at_589_nm_per_μm": 21, "efficiency_of_an_ideal_solar_cell_0.5_μm_thick_by_direct_absorption_percent": 14.6}, "structure": {"cell": {"a": 3.412, "c": 27.419}, "sites": [["W", "2d", "1/3", "2/3", 0.1181], ["W", "2d", "1/3", "2/3", 0.632], ["Te", "2d", "1/3", "2/3", 0.3005], ["Te", "2d", "1/3", "2/3", 0.4355], ["Se", "2d", "1/3", "2/3", 0.8225], ["Se", "2d", "1/3", "2/3", 0.9412]], "relaxed_in": "r²SCAN+rVV10", "starting_structure": "a calculated one from the Alexandria database"}, "ground_state": {"method": "r²SCAN+rVV10", "program": "dft", "energy_above_hull_meV_per_atom": 50, "magnetic_order": "none"}, "notes_on_the_results": {"notes": ["Every transition is moved up by 0.26 eV, which makes the least direct gap 0.85 eV, as in HSE06. That is also its band gap.", "The transition across r²SCAN+rVV10's least direct gap, at K, is weak: its Kane energy 2|p|²/m is 0.02 eV, as a mean over polarisations (0.02 across c and 0.00 along c). That is summed over the 2 transitions within about 0.03 eV of the lowest. The first transition at that point whose mean Kane energy is 1 eV or more lies 0.71 eV higher.", "Direct absorption that is under 1 per μm, but can still matter in a thick piece, begins at the least direct gap of 0.85 eV.", "Some polarisation reaches 1 per μm at 1.54 eV, and at 1.81 eV all of them do, a spread of 0.28 eV. By axis, it is first reached at 1.54 eV across c and 1.81 eV along c.", "Up to 8 eV, the mean ε₂, smoothed by 0.1 eV, has peaks of 16 at 2.9 eV and 16 at 4.8 eV.", "Light of 589 nm lies above the direct gap, so the index there is the real part of a complex one, which we haven't tested and which can change fast with the wavelength. The mean index doesn't rise from 656 nm to 486, where it is 4.50 and 4.16, so it has no Abbe number.", "Sunlight (AM1.5G) offers 52.4 mA/cm² above the band gap of 0.85 eV, of which a film 500 nm thick on a mirror, with no reflection at its front, absorbs 29.2. With only the radiative loss of a perfect absorber with that gap, a film's efficiency would be 14.6%.", "Spin–orbit coupling, which is left out, narrows the least direct gap by 0.27 eV, and may move the onsets by as much. A solar cell's efficiency could be far from this one.", "The onsets share the error of HSE06's gap. In our tests on 27 semiconductors to which it gave under 1 eV, HSE06 missed the measured gap by 0.2 eV on average.", "The remaining notes are on the crystal's structure and ground state.", "Another structure of this formula, one from Alexandria in space group C2/m, lies 34 meV per atom below the crystal."]}, "run_times": {"this_property": ["HSE06 single point with band energies (12 atoms, 64 k-points, bands at 5 k-points): 45 s on 16 vCPUs (AMD EPYC).", "HSE06 single point (12 atoms, 64 k-points): 24 s on 16 vCPUs (AMD EPYC).", "r²SCAN+rVV10 single point with independent-particle optics (12 atoms, 144 k-points, 164 bands, k·p interpolation between the k-points): 67 s on 4 vCPUs (AMD EPYC).", "r²SCAN+rVV10 single point with independent-particle optics (12 atoms, 144 k-points, 1 k-point for the optics, 38 empty bands): 46 s on 4 vCPUs (AMD EPYC).", "Together these used 26 vCPU-minutes."]}}